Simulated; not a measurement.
{"formula": "NiRe2O8", "space_group": "C2/m", "property": "dielectric response", "method": {"name": "r²SCAN+U+rVV10 (U = 2.4 eV on Ni) finite displacements for the vibrations and the Born charges, by forces and Berry phases, and HSE06 perturbation theory for the electronic permittivity, at 0 K, in its magnetic order and averaged over that order's domains", "program": "dft", "known_error": "In our tests of this method on magnetic insulators in which HSE06 gave a value, most of them with a U, the electronic permittivity was typically 5% from the measured one (12 crystals, whose mean errors reached 10%), and the static one typically 7% (15, many measured at room temperature, whose mean errors reached 21%), but no tested crystal was made of layers or chains."}, "notes": ["Perturbation theory here doesn't take r²SCAN with spin, so the electronic permittivity is HSE06's, on the same structure.", "The indices and the reflectance, at normal incidence, hold well below the gap and above the vibrations, and the polarisability is by Clausius and Mossotti's relation. A single permittivity is a mean over directions, and the single index and the reflectance follow from the mean electronic permittivity. The principal indices are listed lowest first, and the birefringence is their spread.", "Tensors have x along a and y in the plane of a and b, and a Born tensor is that of the atom at its site's listed position, with a row for each direction of the field. An element's sites are numbered in the structure's order.", "The listed frequencies are harmonic, at Γ and transverse, with each degenerate set given once. Stability away from Γ wasn't calculated.", "The values leave out spin–orbit coupling.", "The remaining notes are on the crystal's structure and ground state.", "In our tests on oxides of divalent Mn or Ni, the gap in r²SCAN with a U was mostly too narrow, by up to 1.8 eV.", "r²SCAN+U+rVV10 can choose the wrong magnetic order, or give one to a crystal that really has none."], "caution": "The crystal's structure or ground state is in some doubt; see the notes after the results.", "values": {"static_permittivity": 4.92, "electronic_permittivity": 3.27, "ionic_permittivity": 1.65, "refractive_index": 1.81, "principal_refractive_indices": [1.756, 1.831, 1.833], "birefringence": 0.077, "reflectance_below_the_gap": 0.083, "electronic_polarisability_Å3_per_formula_unit": 16.1, "static_permittivity_tensor": [[5.26, 0, 0.22], [0, 5.29, 0], [0.22, 0, 4.2]], "electronic_permittivity_tensor": [[3.34, 0, 0.05], [0, 3.36, 0], [0.05, 0, 3.1]], "born_charges_e": [{"site": "Ni", "mean": 2.84, "tensor": [[3.05, 0, 0.39], [0, 3.16, 0], [-0.17, 0, 2.32]]}, {"site": "Re", "mean": 3.73, "tensor": [[3.87, 0, -0.12], [0, 3.77, 0], [0.34, 0, 3.53]]}, {"site": "O1", "mean": -1.34, "tensor": [[-2.69, 0, -0.59], [0, -0.62, 0], [-0.45, 0, -0.71]]}, {"site": "O2", "mean": -1.08, "tensor": [[-0.75, 0, -0.27], [0, -0.44, 0], [-0.47, 0, -2.05]]}, {"site": "O3", "mean": -1.37, "tensor": [[-0.98, -0.74, 0.39], [-0.73, -2.15, 0.89], [0.34, 0.76, -0.97]]}], "infrared_active_frequencies_cm-1": [139, 150, 175, 226, 234, 237, 306, 323, 326, 350, 395, 934, 952, 961, 1033], "permittivity_that_each_adds": [0.01, 0.02, 0.04, 0.11, 0.29, 0.36, 0.16, 0.03, 0.1, 0.02, 0.04, 0.17, 0.19, 0.12, 0.0], "other_optical_frequencies_cm-1": [35, 67, 97, 119, 136, 163, 331, 336, 353, 357, 393, 916, 933, 964, 1040], "highest_polar_longitudinal_frequency_cm-1": 1039}, "structure": {"cell": {"a": 9.624, "b": 5.747, "c": 5.658, "beta": 91.65}, "sites": [["Ni", "2a", 0, 0, 0], ["Re", "4i", 0.3277, 0, 0.294], ["O", "4i", 0.1483, 0, 0.2579], ["O", "4i", 0.3623, 0, 0.5924], ["O", "8j", 0.1069, 0.2506, 0.8335]], "relaxed_in": "r²SCAN+U+rVV10 (U = 2.4 eV on Ni)", "starting_structure": "a calculated one from the Materials Project"}, "ground_state": {"method": "r²SCAN+U+rVV10", "program": "dft", "energy_above_hull_meV_per_atom": 0, "magnetic_order": "ferromagnetic", "kind_of_order_is_decided_in_this_method": false}, "notes_on_the_results": {"notes": ["Light that passes straight through the layers has indices of 1.828 and 1.833, which differ by 0.005.", "For a field straight across the layers the static permittivity is 4.20. Of the 1.65 that the ions add to the mean permittivity, 0.36 comes from the vibration at 237 cm⁻¹ (kinetic energy 81% Ni and 14% O), 0.29 from that at 234 cm⁻¹ (80% Ni and 13% O) and 0.19 from that at 952 cm⁻¹ (90% O and 10% Re). The lowest vibration that adds 0.1 or more is at 226 cm⁻¹ (68% Ni, 16% O and 15% Re), and adds 0.11. The polar vibrations' mean frequency, weighted by what each adds and taken over inverse squares, is 299 cm⁻¹. That leaves out those under 226 cm⁻¹, which together add only 0.06.", "The lowest optical vibration's kinetic energy is 77% O and 23% Re, and the highest one's 100% O.", "The structure's symmetry forbids piezoelectricity.", "For comparison, the crystal was relaxed again and calculated wholly in PBEsol, with a U of 6.2 eV on Ni, without dispersion forces. Its volume there is 16.0% larger, and its space group is P-3m1. Its gap on the k-mesh is then 4.04 eV. That gives a mean electronic permittivity of 3.07 and a static one of 4.46, with the lowest vibration at 24 cm⁻¹. That relaxation, and any run in PBEsol with phonons or Berry phases, count in this record's times, but not in its values.", "The remaining notes are on the crystal's structure and ground state.", "The crystal's relaxation began in space group P-3 with 11 atoms in the primitive cell, and didn't keep that symmetry.", "The magnetic order is undecided, since an order that lay near or below parallel spins in rougher runs has no final run on this structure."]}, "run_times": {"this_property": ["r²SCAN+U+rVV10 finite-difference Γ-point phonons with their ground state (11 atoms, 4×4×4 k-mesh, spin-polarised): 3.4 min on 16 vCPUs (Intel Xeon).", "r²SCAN+U+rVV10 single point with Berry-phase polarisation, 34 runs (11 atoms, 4×4×4 k-mesh, spin-polarised): 8 to 14 s each on 16 vCPUs (AMD EPYC), summing to 6.3 min.", "HSE06 single point (11 atoms, 3×3×3 k-mesh, spin-polarised): 18 s on 16 vCPUs (AMD EPYC).", "HSE06 DFPT permittivity and Born charges with their ground state (11 atoms, 3×3×3 k-mesh, further k-points of its own for the field's response, spin-polarised): 2.9 min on 16 vCPUs (AMD EPYC).", "PBEsol+U single point, 2 runs (spin-polarised): 10 s (44 atoms, 16 k-points) and 14 s (11 atoms, 252 k-points) on 16 vCPUs (AMD EPYC).", "PBEsol+U relaxation, 3 runs (44 atoms, spin-polarised): from 17 s (16 k-points, 2 steps) to 65 s (16 k-points, 10 steps) on 16 vCPUs (AMD EPYC), summing to 2.1 min.", "PBEsol+U single point with band energies, 2 runs (11 atoms, 252 k-points, spin-polarised): 12 s (bands at 31 k-points) and 16 s (bands at 203 k-points) on 16 vCPUs (AMD EPYC).", "PBEsol+U DFPT Γ-point phonons, permittivity and Born charges with their ground state (11 atoms, 48 k-points, further k-points of its own for the field's response, spin-polarised): 43 s on 16 vCPUs (AMD EPYC).", "Together these used 4.4 vCPU-hours."]}}